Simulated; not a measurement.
{"formula": "C12H15NO6", "space_group": "P2_1", "property": "electric field gradients and quadrupole couplings", "method": {"name": "r²SCAN+rVV10", "program": "dft", "known_error": "In our tests on 74 crystals, 83 quadrupole couplings of various elements lay typically 10% from the measured ones, and within 25% four times in five, though small ones can be far off."}, "notes": ["The gradients are for atoms at rest. Vzz is the tensor's principal value of largest size. A coupling is the size of eQVzz/h, for the isotope's tabulated quadrupole moment Q (Stone, IAEA, INDC(NDS)-0833, 2021). A site's number counts its element's sites in the structure's order.", "Our tests had no ²H, and no ¹⁴N in a molecule. Where water or a CH₃, NH₃ or NH₄ group turns, a measured coupling is an average, and can be far smaller.", "The remaining notes are on the crystal's structure and ground state.", "In a crystal of molecules, the gap in r²SCAN+rVV10 was typically 35 to 45% narrower than by G₀W₀ in our tests."], "caution": "Some of these results are doubtful; see the notes after them.", "structure": {"cell": {"a": 8.376, "b": 8.913, "c": 8.944, "beta": 114.55}, "sites": [["C", "2a", -0.0087, 0, 0.2712], ["C", "2a", 0.0116, 0.7425, 0.5875], ["C", "2a", 0.1076, 0.6112, 0.2604], ["C", "2a", 0.1084, 0.6125, 0.6832], ["C", "2a", 0.148, 0.3806, 0.1519], ["C", "2a", 0.1622, 0.2538, 0.464], ["C", "2a", 0.1646, 0.0125, 0.3207], ["C", "2a", 0.2694, 0.1396, 0.4239], ["C", "2a", 0.2852, 0.2612, 0.1689], ["C", "2a", 0.3855, 0.2102, 0.3472], ["C", "2a", 0.4161, 0.2735, 0.9709], ["C", "2a", 0.4328, 0.8258, 0.0639], ["H", "2a", -0.0054, 0.5634, 0.2737], ["H", "2a", 0.0819, 0.4051, 0.8006], ["H", "2a", 0.0634, 0.6782, 0.1484], ["H", "2a", 0.0881, 0.8262, 0.5581], ["H", "2a", 0.1865, 0.6778, 0.3676], ["H", "2a", 0.235, 0.3467, 0.5411], ["H", "2a", 0.2166, 0.168, 0.0891], ["H", "2a", 0.2386, 0.9284, 0.288], ["H", "2a", 0.3126, 0.0879, 0.7422], ["H", "2a", 0.3284, 0.8782, 0.9587], ["H", "2a", 0.38, 0.7302, 0.105], ["H", "2a", 0.4562, 0.3055, 0.4226], ["H", "2a", 0.4842, 0.9069, 0.1645], ["H", "2a", 0.4821, 0.1265, 0.3502], ["H", "2a", 0.5134, 0.3819, 0.1922], ["O", "2a", -0.0057, 0.3736, 0.0589], ["O", "2a", 0.2225, 0.4935, 0.2547], ["O", "2a", 0.2664, 0.5963, 0.72], ["O", "2a", 0.2974, 0.1929, 0.8725], ["O", "2a", 0.3149, 0.0061, 0.6644], ["O", "2a", 0.4025, 0.0809, 0.5758], ["N", "2a", 0.4114, 0.3197, 0.1113]], "relaxed_in": "r²SCAN+rVV10", "starting_structure": "a measured one from the Crystallography Open Database"}, "values": {"sites": {"C1": {"Vzz_1e21_V_per_m2": 2.93, "asymmetry": 0.45}, "C2": {"Vzz_1e21_V_per_m2": 2.97, "asymmetry": 0.46}, "C3": {"Vzz_1e21_V_per_m2": 5.1, "asymmetry": 0.01}, "C4": {"Vzz_1e21_V_per_m2": 4.72, "asymmetry": 0.22}, "C5": {"Vzz_1e21_V_per_m2": -3.46, "asymmetry": 0.99}, "C6": {"Vzz_1e21_V_per_m2": 3.57, "asymmetry": 0.5}, "C7": {"Vzz_1e21_V_per_m2": 3.54, "asymmetry": 0.49}, "C8": {"Vzz_1e21_V_per_m2": 3.41, "asymmetry": 0.01}, "C9": {"Vzz_1e21_V_per_m2": 2.5, "asymmetry": 0.8}, "C10": {"Vzz_1e21_V_per_m2": -1.37, "asymmetry": 0.62}, "C11": {"Vzz_1e21_V_per_m2": 3.91, "asymmetry": 0.47}, "C12": {"Vzz_1e21_V_per_m2": 1.0, "asymmetry": 0.36}, "H1": {"Vzz_1e21_V_per_m2": 2.76, "asymmetry": 0.09, "isotope": "2H", "quadrupole_coupling_size_MHz": 0.191, "highest_NQR_line_MHz": 0.147}, "H2": {"Vzz_1e21_V_per_m2": 2.81, "asymmetry": 0.05, "isotope": "2H", "quadrupole_coupling_size_MHz": 0.194, "highest_NQR_line_MHz": 0.148}, "H3": {"Vzz_1e21_V_per_m2": 2.65, "asymmetry": 0.09, "isotope": "2H", "quadrupole_coupling_size_MHz": 0.183, "highest_NQR_line_MHz": 0.142}, "H4": {"Vzz_1e21_V_per_m2": 2.76, "asymmetry": 0.05, "isotope": "2H", "quadrupole_coupling_size_MHz": 0.191, "highest_NQR_line_MHz": 0.146}, "H5": {"Vzz_1e21_V_per_m2": 2.79, "asymmetry": 0.09, "isotope": "2H", "quadrupole_coupling_size_MHz": 0.193, "highest_NQR_line_MHz": 0.149}, "H6": {"Vzz_1e21_V_per_m2": 2.77, "asymmetry": 0.05, "isotope": "2H", "quadrupole_coupling_size_MHz": 0.191, "highest_NQR_line_MHz": 0.146}, "H7": {"Vzz_1e21_V_per_m2": 2.59, "asymmetry": 0.02, "isotope": "2H", "quadrupole_coupling_size_MHz": 0.179, "highest_NQR_line_MHz": 0.135}, "H8": {"Vzz_1e21_V_per_m2": 2.81, "asymmetry": 0.05, "isotope": "2H", "quadrupole_coupling_size_MHz": 0.194, "highest_NQR_line_MHz": 0.148}, "H9": {"Vzz_1e21_V_per_m2": 2.2, "asymmetry": 0.3, "isotope": "2H", "quadrupole_coupling_size_MHz": 0.152, "highest_NQR_line_MHz": 0.126}, "H10": {"Vzz_1e21_V_per_m2": 2.8, "asymmetry": 0.04, "isotope": "2H", "quadrupole_coupling_size_MHz": 0.194, "highest_NQR_line_MHz": 0.147}, "H11": {"Vzz_1e21_V_per_m2": 2.8, "asymmetry": 0.04, "isotope": "2H", "quadrupole_coupling_size_MHz": 0.193, "highest_NQR_line_MHz": 0.147}, "H12": {"Vzz_1e21_V_per_m2": 2.67, "asymmetry": 0.04, "isotope": "2H", "quadrupole_coupling_size_MHz": 0.184, "highest_NQR_line_MHz": 0.14}, "H13": {"Vzz_1e21_V_per_m2": 2.77, "asymmetry": 0.03, "isotope": "2H", "quadrupole_coupling_size_MHz": 0.191, "highest_NQR_line_MHz": 0.145}, "H14": {"Vzz_1e21_V_per_m2": 2.67, "asymmetry": 0.02, "isotope": "2H", "quadrupole_coupling_size_MHz": 0.184, "highest_NQR_line_MHz": 0.139}, "H15": {"Vzz_1e21_V_per_m2": 2.91, "asymmetry": 0.23, "isotope": "2H", "quadrupole_coupling_size_MHz": 0.201, "highest_NQR_line_MHz": 0.163}, "O1": {"Vzz_1e21_V_per_m2": -15.0, "asymmetry": 0.07, "isotope": "17O", "quadrupole_coupling_size_MHz": 9.3, "highest_NQR_line_MHz": 2.79}, "O2": {"Vzz_1e21_V_per_m2": 15.5, "asymmetry": 0.29, "isotope": "17O", "quadrupole_coupling_size_MHz": 9.57, "highest_NQR_line_MHz": 2.82}, "O3": {"Vzz_1e21_V_per_m2": -18.7, "asymmetry": 0.26, "isotope": "17O", "quadrupole_coupling_size_MHz": 11.6, "highest_NQR_line_MHz": 3.43}, "O4": {"Vzz_1e21_V_per_m2": -13.0, "asymmetry": 0.6, "isotope": "17O", "quadrupole_coupling_size_MHz": 8.04, "highest_NQR_line_MHz": 2.28}, "O5": {"Vzz_1e21_V_per_m2": 28.2, "asymmetry": 0.6, "isotope": "17O", "quadrupole_coupling_size_MHz": 17.5, "highest_NQR_line_MHz": 4.94}, "O6": {"Vzz_1e21_V_per_m2": -27.7, "asymmetry": 0.91, "isotope": "17O", "quadrupole_coupling_size_MHz": 17.2, "highest_NQR_line_MHz": 4.61}, "N": {"Vzz_1e21_V_per_m2": -7.27, "asymmetry": 0.48, "Vzz_axis": "at 86° to the line to its nearest atom, an H", "isotope": "14N", "quadrupole_coupling_size_MHz": 3.59, "highest_NQR_line_MHz": 3.13}}}, "ground_state": {"method": "r²SCAN+rVV10", "program": "dft", "energy_above_hull_meV_per_atom": 304, "magnetic_order": "none"}, "notes_on_the_results": {"notes": ["By Löwdin's projections, N's p orbital along the axis of Vzz holds 1.59 electrons, and the two across it 1.23 each on average. These counts move charge from anions to cations, so they compare only between sites with like neighbours, and to about 0.03 electron. In our tests such counts followed large changes of a gradient, but not always those of about 10%.", "Where the asymmetry is near 1, Vzz's sign and axis say little."]}, "run_times": {"this_property": ["r²SCAN+rVV10 single point with electric field gradients (68 atoms, 72 k-points): 27 s on 16 vCPUs (AMD EPYC).", "r²SCAN+rVV10 single point (68 atoms, 72 k-points): 29 s on 16 vCPUs (AMD EPYC).", "Together these used 15 vCPU-minutes."]}}